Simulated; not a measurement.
{"formula": "Ta2Co3Zn2", "space_group": "R-3m", "property": "electric field gradients and quadrupole couplings", "method": {"name": "r²SCAN", "program": "dft", "known_error": "In our tests on 74 crystals, none a known magnet or with a U, 83 quadrupole couplings lay typically 10% from the measured ones, but small ones can be far off, and in four salts with nearly degenerate d orbitals Fe's Mössbauer splittings were mostly 1.6 to 3 times too large."}, "notes": ["The gradients are for atoms at rest. Vzz is the tensor's principal value of largest size. A coupling is the size of eQVzz/h, for the isotope's tabulated quadrupole moment Q (Stone, IAEA, INDC(NDS)-0833, 2021). A site's number counts its element's sites in the structure's order.", "Spin–orbit coupling is left out, which can move the gradients at and beside Ta. In our tests it moved some heavy elements' by next to nothing, and Bi's in Bi₂Se₃ by over half.", "The gradients are those of the magnetic state, whose order, uneven filling of the orbitals or slight distortion can give a site a gradient or an asymmetry that the structure's symmetry forbids. Where it makes a site's atoms differ, the largest is given. An NQR line leaves out the hyperfine field of that order, which would split it.", "The remaining notes are on the crystal's structure and ground state.", "r²SCAN puts the magnetic metals Cr, Fe and Co too low in energy beside many of their compounds, so one that has been made can seem unstable, most of all where that element is among its competing phases.", "r²SCAN can give a metal moments that are too large, or that the real one lacks, and can choose the wrong order."], "caution": "Some of these results are doubtful; see the notes after them.", "structure": {"cell": {"a": 4.214, "c": 19.042}, "sites": [["Ta", "6c", 0, 0, 0.3869], ["Co", "3a", 0, 0, 0], ["Co", "6c", 0, 0, 0.2596], ["Zn", "6c", 0, 0, 0.1325]], "relaxed_in": "r²SCAN", "starting_structure": "a calculated one from the Alexandria database"}, "values": {"sites": {"Ta": {"Vzz_1e21_V_per_m2": 30.1, "asymmetry": 0.0, "isotope": "181Ta", "quadrupole_coupling_size_MHz": 2310, "highest_NQR_line_MHz": 495}, "Co1": {"Vzz_1e21_V_per_m2": -0.43, "asymmetry": 0.0, "Vzz_axis": "along c (towards a neighbouring Zn)", "isotope": "59Co", "quadrupole_coupling_size_MHz": 4.39, "highest_NQR_line_MHz": 0.94}, "Co2": {"Vzz_1e21_V_per_m2": 2.27, "asymmetry": 0.0, "Vzz_axis": "along c (along its bonds to Ta and Zn)", "isotope": "59Co", "quadrupole_coupling_size_MHz": 23.0, "highest_NQR_line_MHz": 4.94}, "Zn": {"Vzz_1e21_V_per_m2": -3.16, "asymmetry": 0.0, "isotope": "67Zn", "quadrupole_coupling_size_MHz": 9.33, "highest_NQR_line_MHz": 2.8}}}, "ground_state": {"method": "r²SCAN", "program": "dft", "energy_above_hull_meV_per_atom": 123, "magnetic_order": "antiferromagnetic"}, "notes_on_the_results": {"notes": ["By Löwdin's projections, Co1's d orbitals hold 7.83 electrons, and dxy + dx²−y² − (dxz + dyz)/2 − dz² is −0.06, with z along the axis of Vzz; Co2's d orbitals hold 8.01 electrons, and dxy + dx²−y² − (dxz + dyz)/2 − dz² is +0.04, with z along the axis of Vzz. These counts move charge from anions to cations, so they compare only between sites with like neighbours, and to about 0.03 electron. A positive imbalance makes Vzz more positive, but uneven p orbitals, which aren't counted, often outweigh it.", "At Ta and Zn, a coarser mesh of k-points may change the gradient by up to a quarter, or by 0.04 × 10²¹ V/m² where it is small."]}, "run_times": {"this_property": ["r²SCAN single point with electric field gradients, 2 runs (14 atoms, spin-polarised): 23 s (578 k-points) and 36 s (1,024 k-points) on 16 vCPUs (AMD EPYC).", "r²SCAN single point (14 atoms, 432 k-points, spin-polarised): 26 s on 16 vCPUs (AMD EPYC).", "Together these used 23 vCPU-minutes."]}}